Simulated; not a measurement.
{"formula": "RbCu2TaSe4", "space_group": "Ama2", "property": "relaxed structure and formation energy", "method": {"name": "r²SCAN+rVV10", "program": "dft", "known_error": "On compounds with a large volume per atom in our tests, it missed measured formation enthalpies by 0.06 eV per atom and volumes by 1.7% on average. Its competing phases and elements may have used any of our builds. Put on one zero, their energies agreed within 0.13 meV per atom in nine of ten, but about one magnetic run in fifty ended in another state."}, "notes": ["A learned potential took the relaxation's first steps, and DFT finished it. No distortion of lower symmetry was looked for, except any that an order of spins or orbitals brings, so the crystal may be unstable against one.", "The values with spin–orbit coupling rest on a further run, with no atom moved. All the others leave it out.", "The hull is built from a list of measured and predicted phases of these elements, in the same method. Most of those were relaxed by a learned potential and then loosely by DFT, which in a few left the potential's cell as it was.", "In our tests the cohesive energies of 22 transition metals missed by 0.4 eV per atom on average, and a compound carries its elements' errors in proportion.", "A label such as Cu1 counts that element's sites, in the structure's order.", "The formation energy is relative to bcc Rb, fcc Cu, bcc Ta and trigonal Se.", "Our list of phases has no other structure of this formula, so none was compared.", "r²SCAN+rVV10 puts Cu's and Ag's filled d levels too high, so such a compound's gap is typically 0.6 to 1.1 eV too narrow, and can close."], "values": {"formation_energy_eV_per_atom": -0.855, "energy_above_hull_meV_per_atom": 0, "cohesive_energy_eV_per_atom": 4.39, "band_gap_eV": 1.91, "gap_is_direct": false, "least_direct_gap_eV": 1.94, "density_g_per_cm3": 5.67, "volume_Å3_per_atom": 25.99, "magnetic_order": "none", "formation_energy_with_spin_orbit_eV_per_atom": -0.854, "band_gap_with_spin_orbit_eV": 1.89, "least_direct_gap_with_spin_orbit_eV": 1.92, "dimensions_of_bonding": 3, "is_polar": true, "nearest_neighbours_Å": {"Ta–Se": 2.4, "Cu–Se": 2.42, "Rb–Se": 3.49}, "neighbours": {"Rb": "9 Se at 3.49 to 3.87 Å [2 more Se at 4.49 Å]", "Cu1 and Cu2": "4 Se at 2.42 to 2.43 Å and 2 Ta at 2.82 to 2.83 Å [CuSe₄ tetrahedron, angles 104 to 114°]", "Ta": "4 Se (1 at 2.40, 2 at 2.42 and 1 at 2.45 Å) and 4 Cu (2 at 2.82 and 2 at 2.83 Å) [TaSe₄ tetrahedron]", "Se1": "1 Ta at 2.40 Å, 1 Cu at 2.43 Å (Ta–Se–Cu 72°) and 4 Rb (1 at 3.49, 1 at 3.53 and 2 at 3.87 Å)", "Se2": "3 Cu at 2.43 Å, 1 Ta at 2.45 Å and 1 Rb at 3.56 Å", "Se3": "1 Ta at 2.42 Å, 2 Cu at 2.42 and 2.43 Å and 2 Rb at 3.68 and 3.71 Å"}, "shortest_distances_of_other_pairs_Å": {"Cu–Cu": 3.84}, "lowest_mixture_of_other_formulas": [{"formula": "Rb3Cu3Ta2Se8", "space_group": "C2/c", "share_of_atoms": 0.667, "formation_energy_eV_per_atom": -0.982, "structure_is_by_analogy": true}, {"formula": "Cu3TaSe4", "space_group": "P-43m", "share_of_atoms": 0.333, "formation_energy_eV_per_atom": -0.567, "structure_is_from": "the Materials Project"}], "energy_above_that_mixture_meV_per_atom": -11}, "measured": ["Measured at an unlisted temperature: a = 7.746 Å, b = 19.246 Å and c = 5.722 Å (Zeitschrift für Naturforschung B 59, 1006, 2004; COD 7222725). The relaxed volume is 2.5% smaller. In the measured cell, the relaxed fractional coordinates put every atom within 0.05 Å of its measured place.", "Measured: volume 26.66 Å³/atom (diffraction)."], "structure": {"cell": {"a": 7.672, "b": 19.143, "c": 5.663}, "sites": [["Rb", "4b", 0.25, 0.1829, 0], ["Cu", "4a", 0, 0, 0.2634], ["Cu", "4b", 0.25, 0.3944, 0.247], ["Ta", "4b", 0.25, 0.392, 0.7472], ["Se", "4b", 0.25, 0.291, 0.4957], ["Se", "4b", 0.25, 0.4971, 0.4994], ["Se", "8c", 0.0067, 0.1062, 0.4959]], "relaxed_in": "r²SCAN+rVV10", "before_relaxation": {"source": "a measured one from the Crystallography Open Database", "space_group": "Ama2", "cell": {"a": 7.746, "b": 19.246, "c": 5.722}, "sites": [["Rb", "4b", 0.25, 0.1829, 0], ["Cu", "4a", 0, 0, 0.2674], ["Cu", "4b", 0.25, 0.3938, 0.2461], ["Ta", "4b", 0.25, 0.3914, 0.7469], ["Se", "4b", 0.25, 0.291, 0.4997], ["Se", "4b", 0.25, 0.4961, 0.502], ["Se", "8c", 0.0045, 0.1079, 0.4923]]}}, "notes_on_the_results": {"notes": ["Through its 4 Se, Cu1 shares edges with 2 Ta, and corners with 6 Cu (Cu–Se–Cu 104 to 112°). Through its 4 Se, Cu2 shares edges with 2 Ta, and corners with 4 Cu (Cu–Se–Cu 107 to 112°). Through its 4 Se, Ta shares edges with 4 Cu. That count leaves out Rb.", "The relaxed crystal is itself among the listed phases, one from the Materials Project, and the Materials Project or the COD lists a sample in its space group.", "No moments survive from a start with parallel spins.", "The band gap is indirect, from the zone-boundary point k = (0, 1, 0) to a point near k = (0, 0, 0.44). The least direct gap lies at the zone-boundary point k = (0, 0.5, 0.5). Here k is in the reciprocal axes of the conventional cell."]}, "run_times": {"relaxation_and_ground_state": ["r²SCAN+rVV10 single point, 3 runs (16 atoms): from 32 s (20 k-points) to 36 s (24 k-points, spin-polarised) on 4 vCPUs (Intel Xeon), summing to 1.7 min.", "r²SCAN+rVV10 relaxation (16 atoms, 24 k-points, 6 steps): 43 s on 4 vCPUs (Intel Xeon Platinum 8124M).", "r²SCAN+rVV10 single point with band energies, 2 runs (16 atoms, 24 k-points): 23 s (bands at 18 k-points) and 1.7 min (bands at 50 k-points) on 4 vCPUs (Intel Xeon).", "r²SCAN+rVV10+SOC single point with band energies (16 atoms, 20 k-points, bands at 10 k-points): 4 s on one H100 GPU.", "Together these used 18 vCPU-minutes and 4 s of an H100."]}}